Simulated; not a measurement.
{"formula": "V2Mn4Al3", "space_group": "P-3m1", "property": "altermagnetism and spin splitting", "method": {"name": "r²SCAN", "program": "dft", "known_error": "Its classing of a given order agreed with a second analysis for all 137 antiferromagnets in our tests, so it is as sure as the calculated order and structure."}, "notes": ["These values belong to the calculated collinear order, which may well not be the real one, and another order would have others.", "The remaining notes are on the crystal's structure and ground state.", "r²SCAN can give a metal moments that are too large, or that the real one lacks, and can choose the wrong order.", "r²SCAN's large moments on Mn made several metals' volumes over 5% too large in our tests."], "values": {"is_altermagnet": false, "largest_spin_moment_within_a_sphere_μB": 3.28}, "structure": {"cell": {"a": 4.28, "c": 7.915}, "sites": [["V", "2d", "1/3", "2/3", 0.2193], ["Mn", "2c", 0, 0, 0.3337], ["Mn", "2d", "1/3", "2/3", 0.8914], ["Al", "1a", 0, 0, 0], ["Al", "2d", "1/3", "2/3", 0.5671]], "relaxed_in": "r²SCAN", "starting_structure": "a calculated one from the Alexandria database"}, "ground_state": {"method": "r²SCAN", "program": "dft", "energy_above_hull_meV_per_atom": 15, "magnetic_order": "antiferromagnetic"}, "notes_on_the_results": {"notes": ["In the calculated order, spins are opposed in all of the Mn2–V pairs at 2.60 Å and in all at 2.62 Å. An element's sites are numbered as they come in the structure. The real crystal's pattern can be another.", "It isn't an altermagnet, since a translation takes one spin's atoms to the other's, which makes the two spins' bands the same at every k-point. None of the orders that were searched is one."]}}